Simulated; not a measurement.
{"formula": "C10H8FNO4", "space_group": "P-1", "property": "relaxed structure and formation energy", "method": {"name": "r²SCAN+rVV10", "program": "dft", "known_error": "On molecular and organic crystals with hydrogen in our tests, none with a Hubbard U, it put 14 formation energies 0.1 eV per atom below their measured enthalpies, and made volumes 5% too small, on average. Its competing phases and elements may have used any of our builds. Put on one zero, their energies agreed within 0.13 meV per atom in nine of ten, but about one magnetic run in fifty ended in another state."}, "notes": ["The hull is built from a list of measured and predicted phases of these elements, in the same method. Most of those were relaxed by a learned potential and then loosely by DFT, which in a few left the potential's cell as it was.", "The formation energy leaves out zero-point energy, which matters with so much hydrogen.", "The cohesive energy is relative to free atoms, and not to free molecules.", "An organic compound can lie far above the hull and still keep, since its bonds change only over high barriers.", "The groups are judged by their atoms' distances, and leave out bonds to metals.", "A label such as C1 counts that element's sites, in the structure's order.", "The formation energy is relative to graphite, H₂ molecules, O₂ molecules, N₂ molecules and F₂ molecules.", "Our list of phases has no other structure of this formula, so none was compared."], "caution": "Some of these results are doubtful; see the notes after them.", "values": {"formation_energy_eV_per_atom": -0.253, "energy_above_hull_meV_per_atom": 433, "cohesive_energy_eV_per_atom": 4.96, "band_gap_eV": 1.67, "gap_is_direct": false, "least_direct_gap_eV": 1.74, "density_g_per_cm3": 1.67, "volume_Å3_per_atom": 9.34, "magnetic_order": "none", "covalent_groups_of_non_metals_per_formula_unit": {"C10H8FNO4": 1}, "dimensions_of_bonding": 0, "is_polar": false, "nearest_neighbours_Å": {"C–H": 1.08, "O–N": 1.24, "C–O": 1.34, "C–C": 1.35, "C–F": 1.35}, "neighbours": {"C1": "3 C (1 at 1.40, 1 at 1.42 and 1 at 1.44 Å)", "C2 and C4": "1 O at 1.34 to 1.36 Å and 2 C at 1.37 to 1.40 Å", "C3, C8 and C9": "1 H at 1.08 Å and 2 C at 1.35 to 1.44 Å (C–C–C 115 to 128°)", "C5": "1 F at 1.35 Å and 2 C at 1.39 and 1.40 Å", "C6": "2 H at 1.09 Å (113° apart) and 2 O at 1.44 Å (O–C–O 106°)", "C7": "2 C at 1.35 and 1.48 Å and 1 N at 1.45 Å", "C10": "3 H at 1.09 Å and 1 C at 1.48 Å", "H1, H2, H3, H4, H5, H6, H7 and H8": "1 C at 1.08 to 1.09 Å", "O1 and O4": "1 N at 1.24 Å", "O2 and O3": "2 C at 1.34 to 1.44 Å (105 to 106° apart)", "N": "2 O at 1.24 Å (122° apart) and 1 C at 1.45 Å", "F": "1 C at 1.35 Å"}, "lowest_mixture_of_other_formulas": [{"formula": "NH4HCO3", "space_group": "Pccn", "share_of_atoms": 0.417, "formation_energy_eV_per_atom": -0.965, "structure_is_from": "the Materials Project"}, {"formula": "C", "share_of_atoms": 0.375}, {"formula": "(H3O)F", "space_group": "Pnma", "share_of_atoms": 0.208, "formation_energy_eV_per_atom": -1.363, "structure_is_from": "the Materials Project"}], "energy_above_that_mixture_meV_per_atom": 433}, "measured": ["Measured at an unlisted temperature: a = 6.716 Å, b = 8.323 Å, c = 9.453 Å, α = 82.75°, β = 86.17° and γ = 68.75° (Guillon et al., X-ray Structure Analysis Online, 2016; COD 1551608). The relaxed volume is 8.2% smaller. In the measured cell, the relaxed fractional coordinates put every atom but H within 0.17 Å of its measured place, and every H within 0.38 Å. A measured place of H is often rough, above all where it was found with X-rays, which hardly see H and put it too near the atom that it is bonded to.", "Measured: volume 10.18 Å³/atom (293 K, diffraction)."], "structure": {"cell": {"a": 6.666, "b": 8.086, "c": 9.092, "alpha": 84.48, "beta": 84.21, "gamma": 67.11}, "sites": [["C", "2i", 0.0268, 0.1868, 0.069], ["C", "2i", 0.0345, 0.5899, 0.1895], ["C", "2i", 0.0414, 0.0676, 0.199], ["C", "2i", 0.1721, 0.3248, 0.8647], ["C", "2i", 0.1765, 0.7265, 0.9916], ["C", "2i", 0.2056, 0.4633, 0.645], ["C", "2i", 0.1993, 0.0084, 0.296], ["C", "2i", 0.2082, 0.2142, 0.991], ["C", "2i", 0.2156, 0.6131, 0.119], ["C", "2i", 0.3788, 0.0692, 0.3111], ["H", "2i", 0.089, 0.9817, 0.7782], ["H", "2i", 0.2374, 0.5843, 0.6129], ["H", "2i", 0.2519, 0.3701, 0.5566], ["H", "2i", 0.3707, 0.147, 0.0282], ["H", "2i", 0.377, 0.5521, 0.1597], ["H", "2i", 0.3499, 0.1966, 0.2485], ["H", "2i", 0.3845, 0.0894, 0.427], ["H", "2i", 0.4609, 0.0286, 0.7247], ["O", "2i", 0.0274, 0.8262, 0.4183], ["O", "2i", 0.0242, 0.4877, 0.3136], ["O", "2i", 0.3189, 0.3733, 0.7742], ["O", "2i", 0.3374, 0.8044, 0.4898], ["N", "2i", 0.1851, 0.8722, 0.4076], ["F", "2i", 0.3491, 0.7554, 0.921]], "relaxed_in": "r²SCAN+rVV10", "before_relaxation": {"source": "a measured one from the Crystallography Open Database", "space_group": "P-1", "cell": {"a": 6.716, "b": 8.323, "c": 9.453, "alpha": 82.75, "beta": 86.17, "gamma": 68.75}, "sites": [["C", "2i", 0.0265, 0.1853, 0.0657], ["C", "2i", 0.0388, 0.5897, 0.1844], ["C", "2i", 0.0447, 0.0632, 0.1935], ["C", "2i", 0.1645, 0.3227, 0.8671], ["C", "2i", 0.1736, 0.7249, 0.9919], ["C", "2i", 0.1903, 0.4726, 0.6586], ["C", "2i", 0.1977, 0.0088, 0.29], ["C", "2i", 0.2026, 0.2117, 0.9894], ["C", "2i", 0.2144, 0.6114, 0.1157], ["C", "2i", 0.378, 0.0659, 0.306], ["H", "2i", 0.0635, 0.9822, 0.7903], ["H", "2i", 0.2209, 0.5786, 0.6378], ["H", "2i", 0.2288, 0.4099, 0.5751], ["H", "2i", 0.3409, 0.1548, 0.0221], ["H", "2i", 0.3518, 0.5539, 0.1497], ["H", "2i", 0.3579, 0.1723, 0.2459], ["H", "2i", 0.3846, 0.084, 0.4036], ["H", "2i", 0.491, 0.0215, 0.7212], ["O", "2i", 0.0212, 0.8354, 0.4151], ["O", "2i", 0.0303, 0.4875, 0.307], ["O", "2i", 0.3098, 0.3686, 0.7782], ["O", "2i", 0.3374, 0.8012, 0.4792], ["N", "2i", 0.1833, 0.8725, 0.4021], ["F", "2i", 0.3443, 0.751, 0.9217]]}}, "notes_on_the_results": {"notes": ["DFT reaches this structure both by itself and after a learned potential has taken the relaxation's first steps. No distortion of lower symmetry was looked for, except any that an order of spins or orbitals brings, so the crystal may be unstable against one.", "Its volume ends 8% smaller than in the measured structure from which it began. The calculation leaves out thermal and zero-point expansion.", "The strongest bonds, judged by their lengths, form separate C₁₀H₈O₄NF groups, and the shortest contact between those is H–H at 2.13 Å. Between atoms other than H it is O–N at 2.84 Å.", "No moments survive from a start with parallel spins.", "The band gap is indirect, from the zone-boundary point k = (0.5, 0, 0.5) to the zone-boundary point k = (0.5, 0, 0). The least direct gap lies at a point near k = (0.5, 0, 0.25). Here k is in the reciprocal axes of the conventional cell.", "In our tests on crystals of molecules, so narrow a gap in r²SCAN+rVV10 was typically 25 to 40% narrower than HSE06's, which may itself be too narrow."]}, "run_times": {"relaxation_and_ground_state": ["The learned potential PET-MAD, first guess at the structure, which DFT may not use (48 atoms): 21 s on 4 vCPUs (Intel Xeon).", "r²SCAN+rVV10 single point, 2 runs (48 atoms, 24 k-points, spin-polarised): 8 s each on 16 vCPUs (AMD EPYC).", "r²SCAN+rVV10 relaxation, 5 runs (48 atoms): from 6 s (24 k-points, 2 steps) to 42 s (90 k-points, 2 steps) on 16 vCPUs, summing to 97 s.", "r²SCAN+rVV10 single point with band energies, 2 runs (48 atoms, 24 k-points): 11 s (bands at 59 k-points) and 45 s (bands at 117 k-points) on 16 vCPUs.", "Together these used 46 vCPU-minutes."]}}